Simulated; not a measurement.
{"series": "Capture at the (-1/-2) level of Ca_Ga in β-Ga₂O₃, alone and with a neighbouring defect", "what_changes": "the neighbour", "about": "These values are gathered from the members' own records, and the series may have further members that aren't given here. A pair of members is compared in the methods that have both. The methods disagree on it if two put it in opposite orders, each by more than any stated margin, and it's otherwise too close to tell if one is within that margin. Signs are counted likewise. A percentage is null where the mean size is within the margin. Agreement between methods doesn't show that they're right.", "quantities": [{"quantity": "the level above the valence band, in eV", "methods_and_checks": ["DFT, in supercells of 120 to 224 sites, with the screened hybrid HSE06, r²SCAN with 1/ε∞ of exact exchange (DD-r²SCAN), the middle-range hybrid HISS and plain r²SCAN. Each has its own band edges and its own curves, along the line between the two charges' minima. A small v is a vacancy. HSE06's levels passed their lab check, missing 55 measured ones, mostly in Si, Ge and GaN, by 0.13 eV on average (10% of the gap), while HISS's and r²SCAN's failed it. HSE06's differences within a host missed by 0.14 eV, nearly their own mean size, its only three in oxides were about 0.4 eV too shallow, and no gate oxide or silicon nitride was checked."], "members": [{"member": "Ca_Ga–v_Ga", "note": "It lies on site 1 of Ga's 2 kinds (4 O at a mean 1.84 Å in the crystal) and site 2 of Ga's 2 kinds (6 O at a mean 2.00 Å in the crystal). -2 is never the stable charge. Its own record has further notes.", "HSE06": 2.5, "DD-r²SCAN": 3.23, "HISS": 3.15, "r²SCAN": 1.54}, {"member": "Ca_Ga–Li_Ga", "note": "It lies on site 1 of Ga's 2 kinds (4 O at a mean 1.84 Å in the crystal) and site 2 of Ga's 2 kinds (6 O at a mean 2.00 Å in the crystal). Its own record has further notes.", "HSE06": 2.19, "DD-r²SCAN": 2.56, "HISS": 2.65, "r²SCAN": 1.13}, {"member": "Be_Ga–Ca_Ga", "note": "It lies on site 1 of Ga's 2 kinds (4 O at a mean 1.84 Å in the crystal) and site 2 of Ga's 2 kinds (6 O at a mean 2.00 Å in the crystal). Its own record has further notes.", "HSE06": 1.89, "DD-r²SCAN": 2.71, "HISS": 2.55, "r²SCAN": 1.1}, {"member": "Ca_Ga–N_O", "note": "It lies on site 2 of Ga's 2 kinds (6 O at a mean 2.00 Å in the crystal) and site 2 of O's 3 kinds (4 Ga at a mean 2.01 Å in the crystal). Its own record has further notes.", "HSE06": 2.9, "DD-r²SCAN": 3.76, "HISS": 3.63, "r²SCAN": 2.1}, {"member": "Ca_Ga–Mg_Ga", "note": "It lies on site 2 of Ga's 2 kinds (6 O at a mean 2.00 Å in the crystal) and site 2 of Ga's 2 kinds (6 O at a mean 2.00 Å in the crystal). Its own record has further notes.", "HSE06": 1.15, "DD-r²SCAN": 1.95, "r²SCAN": 0.58}]}, {"quantity": "the mean of the two charges' relaxation energies, in eV", "methods_and_checks": ["DFT, in supercells of 120 to 224 sites, with the screened hybrid HSE06, r²SCAN with 1/ε∞ of exact exchange (DD-r²SCAN), the middle-range hybrid HISS and plain r²SCAN. Each has its own band edges and its own curves, along the line between the two charges' minima. A small v is a vacancy. These missed their lab check: 20 in HSE06, mostly in GaN, were too large by 0.17 eV on average (53% of their mean), as an offset and not a factor, though changes within a host were good to 28%."], "members": [{"member": "Ca_Ga–v_Ga", "note": "It lies on site 1 of Ga's 2 kinds (4 O at a mean 1.84 Å in the crystal) and site 2 of Ga's 2 kinds (6 O at a mean 2.00 Å in the crystal). -2 is never the stable charge. Its own record has further notes.", "HSE06": 1.64, "HISS": 1.84, "r²SCAN": 1.28}, {"member": "Ca_Ga–Li_Ga", "note": "It lies on site 1 of Ga's 2 kinds (4 O at a mean 1.84 Å in the crystal) and site 2 of Ga's 2 kinds (6 O at a mean 2.00 Å in the crystal). Its own record has further notes. HSE06's, DD-r²SCAN's, HISS's and r²SCAN's rest on an extended curve.", "HSE06": 3.59, "DD-r²SCAN": 4.07, "HISS": 4.44, "r²SCAN": 2.71}, {"member": "Be_Ga–Ca_Ga", "note": "It lies on site 1 of Ga's 2 kinds (4 O at a mean 1.84 Å in the crystal) and site 2 of Ga's 2 kinds (6 O at a mean 2.00 Å in the crystal). Its own record has further notes. r²SCAN's rests on an extended curve.", "HSE06": 1.38, "DD-r²SCAN": 1.54, "HISS": 1.6, "r²SCAN": 1.08}, {"member": "Ca_Ga–N_O", "note": "It lies on site 2 of Ga's 2 kinds (6 O at a mean 2.00 Å in the crystal) and site 2 of O's 3 kinds (4 Ga at a mean 2.01 Å in the crystal). Its own record has further notes.", "HSE06": 1.09, "DD-r²SCAN": 1.15, "HISS": 1.19, "r²SCAN": 1.0}, {"member": "Ca_Ga–Mg_Ga", "note": "It lies on site 2 of Ga's 2 kinds (6 O at a mean 2.00 Å in the crystal) and site 2 of Ga's 2 kinds (6 O at a mean 2.00 Å in the crystal). Its own record has further notes.", "HSE06": 1.05, "DD-r²SCAN": 1.32, "HISS": 1.43, "r²SCAN": 0.39}]}, {"quantity": "the classical barrier to capturing an electron, in eV, where the level is in the gap and the curves give one under 2.5", "methods_and_checks": ["DFT, in supercells of 120 to 224 sites, with the screened hybrid HSE06, r²SCAN with 1/ε∞ of exact exchange (DD-r²SCAN), the middle-range hybrid HISS and plain r²SCAN. Each has its own band edges and its own curves, along the line between the two charges' minima. A small v is a vacancy. These missed their lab check: half of 16 in HSE06 were 0.12 to 2.3 eV where the measured activation energy is under 0.09, so a high one doesn't show that the real capture is slow."], "members": [{"member": "Ca_Ga–v_Ga", "note": "It lies on site 1 of Ga's 2 kinds (4 O at a mean 1.84 Å in the crystal) and site 2 of Ga's 2 kinds (6 O at a mean 2.00 Å in the crystal). -2 is never the stable charge. Its own record has further notes.", "HSE06": 0.0, "DD-r²SCAN": 0.05, "HISS": 0.03, "r²SCAN": 0.0}, {"member": "Ca_Ga–Li_Ga", "note": "It lies on site 1 of Ga's 2 kinds (4 O at a mean 1.84 Å in the crystal) and site 2 of Ga's 2 kinds (6 O at a mean 2.00 Å in the crystal). Its own record has further notes."}, {"member": "Be_Ga–Ca_Ga", "note": "It lies on site 1 of Ga's 2 kinds (4 O at a mean 1.84 Å in the crystal) and site 2 of Ga's 2 kinds (6 O at a mean 2.00 Å in the crystal). Its own record has further notes.", "r²SCAN": 0.06}, {"member": "Ca_Ga–N_O", "note": "It lies on site 2 of Ga's 2 kinds (6 O at a mean 2.00 Å in the crystal) and site 2 of O's 3 kinds (4 Ga at a mean 2.01 Å in the crystal). Its own record has further notes.", "HSE06": 0.01, "DD-r²SCAN": 0.08, "HISS": 0.07, "r²SCAN": 0.0}, {"member": "Ca_Ga–Mg_Ga", "note": "It lies on site 2 of Ga's 2 kinds (6 O at a mean 2.00 Å in the crystal) and site 2 of Ga's 2 kinds (6 O at a mean 2.00 Å in the crystal). Its own record has further notes."}]}, {"quantity": "the classical barrier to capturing a hole, in eV, where the level is in the gap and the curves give one under 2.5", "methods_and_checks": ["DFT, in supercells of 120 to 224 sites, with the screened hybrid HSE06, r²SCAN with 1/ε∞ of exact exchange (DD-r²SCAN), the middle-range hybrid HISS and plain r²SCAN. Each has its own band edges and its own curves, along the line between the two charges' minima. A small v is a vacancy. These missed their lab check: half of 16 in HSE06 were 0.12 to 2.3 eV where the measured activation energy is under 0.09, so a high one doesn't show that the real capture is slow."], "members": [{"member": "Ca_Ga–v_Ga", "note": "It lies on site 1 of Ga's 2 kinds (4 O at a mean 1.84 Å in the crystal) and site 2 of Ga's 2 kinds (6 O at a mean 2.00 Å in the crystal). -2 is never the stable charge. Its own record has further notes. HSE06's, DD-r²SCAN's, HISS's and r²SCAN's rest on an extended curve.", "HSE06": 0.09, "r²SCAN": 0.07}, {"member": "Ca_Ga–Li_Ga", "note": "It lies on site 1 of Ga's 2 kinds (4 O at a mean 1.84 Å in the crystal) and site 2 of Ga's 2 kinds (6 O at a mean 2.00 Å in the crystal). Its own record has further notes.", "r²SCAN": 0.09}, {"member": "Be_Ga–Ca_Ga", "note": "It lies on site 1 of Ga's 2 kinds (4 O at a mean 1.84 Å in the crystal) and site 2 of Ga's 2 kinds (6 O at a mean 2.00 Å in the crystal). Its own record has further notes. HSE06's, DD-r²SCAN's, HISS's and r²SCAN's rest on an extended curve.", "r²SCAN": 0.03}, {"member": "Ca_Ga–N_O", "note": "It lies on site 2 of Ga's 2 kinds (6 O at a mean 2.00 Å in the crystal) and site 2 of O's 3 kinds (4 Ga at a mean 2.01 Å in the crystal). Its own record has further notes. r²SCAN's rests on an extended curve."}, {"member": "Ca_Ga–Mg_Ga", "note": "It lies on site 2 of Ga's 2 kinds (6 O at a mean 2.00 Å in the crystal) and site 2 of Ga's 2 kinds (6 O at a mean 2.00 Å in the crystal). Its own record has further notes. HSE06's, DD-r²SCAN's, HISS's and r²SCAN's rest on an extended curve.", "HSE06": 0.03, "HISS": 0.05, "r²SCAN": 0.03}]}]}